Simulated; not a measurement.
{"formula": "PbVO2(PO4)", "space_group": "P2_1/c", "property": "orbital make-up of the electronic states", "method": {"name": "r²SCAN, with Löwdin's projections of the states", "program": "our DFT code", "known_error": "In our tests on 61 crystals, our DFT code and VASP agreed within 0.05 eV on a centre and 1 point on a share nine times in ten, but another choice of orbitals often changes a share by 10 to 60% of itself, and typically moves a centre by 0.1 eV, or by 0.3 for an early metal's d and 0.7 for a metal's p."}, "notes": ["Our DFT code projects the states on free atoms' orbitals, made orthogonal by Löwdin's method, and our own script averages over energy, so counts and shares are approximate.", "A shell's centre is the mean energy of the middle 80% of its filled states, over all its element's atoms, and its marks are the means around their 10% and 90% points. Its count includes its share of the bonds, so a formally empty shell has one too.", "What a shell has below the lowest energy that is counted, as in the 2s bands of N, O and F, is left out, so its count can be short.", "Energies are from the valence-band top, and states are counted down to −12 eV, or −17 for Pb 6s. A shell may have gaps between its marks, so its centre is a mean and needn't be a level. Weight in a distant band can pull a mark far out, and the centre too.", "The shares of the highest filled and the lowest empty state are means over any states that are degenerate with them. Those within 0.3 eV can differ, since a flatter band nearby can outweigh that state.", "The rest of the states lies in shells that aren't named, such as most elements' outer s, or in no orbital, as between the atoms. Most metals' empty p shells aren't projected on, so their neighbours' counts and shares take in part of that weight.", "These states are calculated without spin–orbit coupling, which would split Pb 6p.", "The remaining notes are on the crystal's structure and ground state.", "In our tests on thirteen oxides of pentavalent V, the gap in r²SCAN was from 13% narrower than the measured one to 30% wider, and more often wider."], "structure": {"cell": {"a": 5.578, "b": 9.857, "c": 8.477, "beta": 90.94}, "sites": [["Pb", "4e", 0.1277, 0.1862, 0.4272], ["V", "4e", 0.341, 0.5886, 0.4112], ["P", "4e", 0.341, 0.6091, 0.7867], ["O", "4e", 0.0855, 0.6335, 0.3308], ["O", "4e", 0.1247, 0.5748, 0.8874], ["O", "4e", 0.2599, 0.6607, 0.6201], ["O", "4e", 0.3138, 0.0721, 0.9726], ["O", "4e", 0.4823, 0.0267, 0.2722], ["O", "4e", 0.5004, 0.7197, 0.8623]], "relaxed_in": "r²SCAN", "starting_structure": "a measured one from the Crystallography Open Database"}, "values": {"filled_shells": {"Pb 6s": {"electrons_per_atom": 1.9, "centre_eV": -4.68, "lower_mark_eV": -7.4, "upper_mark_eV": -0.4}, "Pb 6p": {"electrons_per_atom": 0.8, "centre_eV": -3.48, "lower_mark_eV": -6.1, "upper_mark_eV": -1.2}, "V 3d": {"electrons_per_atom": 2.9, "centre_eV": -3.36, "lower_mark_eV": -5.7, "upper_mark_eV": -1.5}, "P 3p": {"electrons_per_atom": 1.0, "centre_eV": -5.2, "lower_mark_eV": -6.4, "upper_mark_eV": -2.7}, "O 2p": {"electrons_per_atom": 4.9, "centre_eV": -2.76, "lower_mark_eV": -6.0, "upper_mark_eV": -0.7}}, "shares_within_0.3_eV_of_the_valence_band_top_percent": {"O 2p": 80, "Pb 6s": 14, "V 3d": 2, "Pb 6p": 1, "the rest": 2}, "shares_within_0.3_eV_of_the_conduction_band_bottom_percent": {"V 3d": 73, "O 2p": 22, "Pb 6p": 2, "P 3p": 1, "the rest": 3}, "shares_of_the_highest_filled_state_percent": {"O 2p": 75, "Pb 6s": 19, "V 3d": 2, "Pb 6p": 1, "the rest": 3}, "shares_of_the_lowest_empty_state_percent": {"V 3d": 75, "O 2p": 20, "Pb 6p": 2, "the rest": 3}}, "ground_state": {"method": "r²SCAN", "program": "our DFT code", "energy_above_hull_meV_per_atom": 0, "magnetic_order": "none"}, "run_times": {"this_property": ["Our DFT code, r²SCAN single point with density of states (36 atoms, 45 k-points, 420-point k-mesh for the density of states): 90 s on 16 vCPUs (AMD EPYC)."]}}